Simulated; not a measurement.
{"formula": "Cu3VS4", "space_group": "P-43m", "property": "infrared spectrum", "method": {"name": "r²SCAN, from the harmonic vibrations at Γ and the Born charges", "program": "dft", "known_error": "In our tests of r²SCAN on 200 measured infrared and Raman lines of 41 crystals, half of the frequencies were within 1.6% and nine in ten within 7%, soft ones worst, but no intensity was compared with a measurement."}, "notes": ["By symmetry, the optical modes are A1 + E, seen in Raman spectra alone; 4T2, seen in both Raman and infrared spectra; and 2T1, seen in neither.", "Only a few kinds of bond are examined in naming a mode's motion, so it may also stretch others.", "The lines are at their harmonic, transverse frequencies. Stability away from Γ wasn't calculated. Intensities are areas, averaged over directions and for a mole of the formula as it's written. A relative one has the largest as 100, and is null where symmetry forbids the line. Only the main shares of the kinetic energy are given.", "The remaining notes are on the crystal's structure and ground state.", "r²SCAN puts Cu's and Ag's filled d levels too high, so such a compound's gap is typically 0.6 to 1.1 eV too narrow, and can close."], "structure": {"cell": {"a": 5.375}, "sites": [["Cu", "3c", 0, 0.5, 0.5], ["V", "1b", 0.5, 0.5, 0.5], ["S", "4e", 0.2632, 0.2632, 0.2632]], "relaxed_in": "r²SCAN", "starting_structure": "a measured one from the Crystallography Open Database"}, "values": {"infrared_active_lines": 4, "strongest_line_cm-1": 451, "its_intensity_km_per_mol": 472, "total_intensity_km_per_mol": 526, "highest_polar_longitudinal_frequency_cm-1": 459, "lines": [{"frequency_cm-1": 93, "symmetry": "T1", "relative_intensity": null, "raman_active": false, "kinetic_energy": "Cu 85%"}, {"frequency_cm-1": 158, "symmetry": "T2", "relative_intensity": 0, "raman_active": true, "kinetic_energy": "Cu 91%"}, {"frequency_cm-1": 211, "symmetry": "T2", "relative_intensity": 6, "raman_active": true, "kinetic_energy": "Cu 40%, S 34%, V 26%"}, {"frequency_cm-1": 270, "symmetry": "T1", "relative_intensity": null, "raman_active": false, "kinetic_energy": "S 85%", "motion": "stretches Cu–S"}, {"frequency_cm-1": 292, "symmetry": "T2", "relative_intensity": 5, "raman_active": true, "kinetic_energy": "S 83%", "motion": "stretches Cu–S"}, {"frequency_cm-1": 312, "symmetry": "E", "relative_intensity": null, "raman_active": true, "kinetic_energy": "S 100%", "motion": "stretches Cu–S"}, {"frequency_cm-1": 396, "symmetry": "A1", "relative_intensity": null, "raman_active": true, "kinetic_energy": "S 100%", "motion": "stretches V–S"}, {"frequency_cm-1": 451, "symmetry": "T2", "relative_intensity": 100, "raman_active": true, "kinetic_energy": "V 51%, S 47%", "motion": "stretches V–S"}]}, "ground_state": {"method": "r²SCAN", "program": "dft", "energy_above_hull_meV_per_atom": 0, "magnetic_order": "none"}, "notes_on_the_results": {"notes": ["The Born charges, as means over directions and each element's atoms, are 0.16 for Cu, 1.56 for V and −0.51 for S. A line's dipole needn't follow from the mean Born charges, since their principal values run from −1.75 to 0.11 for S. A flat surface's strongest phonon polariton, at which the permittivity is −1, lies at 458 cm⁻¹."]}, "run_times": {"this_property": ["r²SCAN DFPT Γ-point phonons, permittivity and Born charges with their ground state (8 atoms, 5×5×5 k-mesh, further k-points of its own for the field's response): 19 s on 16 vCPUs (AMD EPYC)."]}}